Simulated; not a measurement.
{"formula": "Ba3Ag2In", "space_group": "P4/mmm", "property": "relaxed structure and formation energy", "method": {"name": "r²SCAN", "program": "dft", "known_error": "On alloys and other crystals with few anions or none in our tests, it missed measured formation enthalpies by 0.05 eV per atom and volumes by 1.5% on average. Its competing phases and elements may have used any of our builds. Put on one zero, their energies agreed within 0.13 meV per atom in nine of ten, but about one magnetic run in fifty ended in another state."}, "notes": ["A learned potential took the relaxation's first steps, and DFT finished it. No distortion of lower symmetry was looked for, except any that an order of spins or orbitals brings, so the crystal may be unstable against one.", "The hull is built from a list of measured and predicted phases of these elements, in the same method. Most of those were relaxed by a learned potential and then loosely by DFT, which in a few left the potential's cell as it was.", "In our tests the cohesive energies of 22 transition metals missed by 0.4 eV per atom on average, and a compound carries its elements' errors in proportion.", "The states at the Fermi level are averaged over about 0.1 eV.", "A label such as Ba1 counts that element's sites, in the structure's order.", "The formation energy is relative to bcc Ba, fcc Ag and tetragonal In.", "Our list of phases has no other structure of this formula, so none was compared."], "structure": {"cell": {"a": 4.11, "c": 12.614}, "sites": [["Ba", "1a", 0, 0, 0], ["Ba", "2g", 0, 0, 0.3256], ["Ag", "2h", 0.5, 0.5, 0.1603], ["In", "1d", 0.5, 0.5, 0.5]], "relaxed_in": "r²SCAN", "before_relaxation": {"source": "a calculated one from the Alexandria database", "space_group": "P4/mmm", "cell": {"a": 4.149, "c": 12.72}, "sites": [["Ba", "1a", 0, 0, 0], ["Ba", "2g", 0, 0, 0.3271], ["Ag", "2h", 0.5, 0.5, 0.1618], ["In", "1d", 0.5, 0.5, 0.5]]}}, "values": {"formation_energy_eV_per_atom": -0.332, "energy_above_hull_meV_per_atom": 39, "cohesive_energy_eV_per_atom": 2.71, "band_gap_eV": 0.0, "states_at_fermi_level_per_eV_per_atom": 0.72, "unenhanced_sommerfeld_coefficient_mJ_per_K2_per_mol_of_atoms": 1.71, "density_g_per_cm3": 5.79, "volume_Å3_per_atom": 35.52, "magnetic_order": "none", "dimensions_of_bonding": 3, "is_polar": false, "nearest_neighbours_Å": {"Ba–Ag": 3.54, "Ba–In": 3.64}, "neighbours": {"Ba1": "8 Ag at 3.54 Å and 6 Ba at 4.11 Å", "Ba2": "4 Ag at 3.58 Å, 4 In at 3.64 Å and 5 Ba at 4.11 Å", "Ag": "8 Ba (4 at 3.54 and 4 at 3.58 Å)", "In": "8 Ba at 3.64 Å"}, "lowest_mixture_of_other_formulas": [{"formula": "BaAg", "space_group": "Pnma", "share_of_atoms": 0.667, "formation_energy_eV_per_atom": -0.267, "structure_is_from": "the Materials Project"}, {"formula": "BaIn", "space_group": "Cmcm", "share_of_atoms": 0.333, "formation_energy_eV_per_atom": -0.579, "structure_is_from": "the Materials Project"}], "energy_above_that_mixture_meV_per_atom": 39}, "notes_on_the_results": {"notes": ["The relaxed crystal is itself among the listed phases, one from Alexandria.", "No lower state came from starting with parallel spins."]}, "run_times": {"relaxation_and_ground_state": ["The learned potential PET-MAD, first guess at the structure, which DFT may not use (6 atoms): 10 s on 4 vCPUs (AMD EPYC).", "r²SCAN single point, 4 runs (6 atoms): from 8 s (144 k-points, light settings) to 13 s (144 k-points, spin-polarised, light settings) on 4 vCPUs (Intel Xeon), summing to 44 s.", "r²SCAN relaxation (6 atoms, 243 k-points, 6 steps): 23 s on 4 vCPUs (Intel Xeon).", "r²SCAN relaxation (6 atoms, 432 k-points, 5 steps): 10 s on 16 vCPUs (Intel Xeon).", "r²SCAN single point with band energies (6 atoms, 196 k-points, bands at 123 k-points): 20 s on 4 vCPUs (Intel Xeon).", "Together these used 9.1 vCPU-minutes."]}}